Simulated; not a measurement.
{"formula": "TlCeCu2Cl8", "space_group": "Cmmm", "property": "orbital make-up of the electronic states", "method": {"name": "r²SCAN+U (U = 1 eV on Ce), with Löwdin's projections of the states", "program": "dft", "known_error": "We haven't tested it with a U on an f shell, and without a U another choice of orbitals often changes a share by 10 to 60% of itself, and typically moves a centre by 0.1 eV, or by 0.3 for an early metal's d and 0.7 for a metal's p."}, "notes": ["The DFT code projects the states on free atoms' orbitals, made orthogonal by Löwdin's method, and our own script averages over energy, so counts and shares are approximate.", "A shell's centre is the mean energy of the middle 80% of its filled states, over all its element's atoms, and its marks are the means around their 10% and 90% points. Its count includes its share of the bonds, so a formally empty shell has one too.", "Energies are from the valence-band top, and states are counted down to −12 eV, or −17 for Tl 6s, Tl 6p, Ce 5d and Cl 3p. A shell may have gaps between its marks, so its centre is a mean and needn't be a level. Weight in a distant band can pull a mark far out, and the centre too.", "The U lowers the filled states of the shell that it acts on and raises the empty ones, so these figures depend on its size.", "The shares of the highest filled and the lowest empty state are means over any states that are degenerate with them. Those within 0.3 eV can differ, since a flatter band nearby can outweigh that state.", "The rest of the states lies in shells that aren't named, such as most elements' outer s, or in no orbital, as between the atoms. Most metals' empty p shells aren't projected on, so their neighbours' counts and shares take in part of that weight.", "The d shell of Ce is wide enough to take in part of the neighbours' states, so its weight in the filled states can be too high.", "These states are calculated without spin–orbit coupling, which would split Ce 4f and Tl 6p.", "The remaining notes are on the crystal's structure and ground state.", "r²SCAN binds monovalent Cu in halides too weakly against divalent Cu and the metal, by 0.3 to 0.5 eV for each Cu atom in our tests against measurement. So it makes the real CuCl, CuBr and CuI unstable, and halides with less Cu too stable.", "r²SCAN+U can choose the wrong magnetic order, or give one to a crystal that really has none."], "caution": "The crystal's structure or ground state is in some doubt; see the notes after the results.", "structure": {"cell": {"a": 7.617, "b": 9.852, "c": 9.31}, "sites": [["Tl", "2a", 0, 0, 0], ["Ce", "2d", 0, 0, 0.5], ["Cu", "4l", 0, 0.5, 0.1608], ["Cl", "4i", 0, 0.3279, 0], ["Cl", "4j", 0, 0.2564, 0.5], ["Cl", "8o", 0.238, 0, 0.283]], "relaxed_in": "r²SCAN+U (U = 1 eV on Ce)", "starting_structure": "a calculated one from the Alexandria database"}, "values": {"filled_shells": {"Tl 6s": {"electrons_per_atom": 2.0, "centre_eV": -3.6, "lower_mark_eV": -5.2, "upper_mark_eV": -1.2}, "Tl 6p": {"electrons_per_atom": 0.7, "centre_eV": null, "lower_mark_eV": null, "upper_mark_eV": -1.4}, "Ce 5d": {"electrons_per_atom": 1.9, "centre_eV": null, "lower_mark_eV": null, "upper_mark_eV": -1.3}, "Ce 4f": {"electrons_per_atom": 0.9, "centre_eV": -1.3, "lower_mark_eV": -2.8, "upper_mark_eV": -0.3}, "Cu 3d": {"electrons_per_atom": 9.5, "centre_eV": -1.42, "lower_mark_eV": -3.6, "upper_mark_eV": -0.3}, "Cl 3p": {"electrons_per_atom": 5.4, "centre_eV": -2.45, "lower_mark_eV": -4.2, "upper_mark_eV": -0.9}}, "shares_within_0.3_eV_of_the_valence_band_top_percent": {"Cu 3d": 65, "Cl 3p": 30, "Ce 4f": 3, "Ce 5d": 1, "the rest": 2}, "shares_within_0.3_eV_of_the_conduction_band_bottom_percent": {"Cu 3d": 64, "Cl 3p": 29, "Tl 6s": 1, "Ce 4f": 1, "Tl 6p": 1, "the rest": 3}, "shares_of_the_highest_filled_state_percent": {"Cu 3d": 62, "Cl 3p": 29, "Ce 4f": 8, "the rest": 2}, "shares_of_the_lowest_empty_state_percent": {"Cu 3d": 65, "Cl 3p": 28, "Tl 6p": 2, "Tl 6s": 1, "Ce 4f": 1, "the rest": 3}}, "ground_state": {"method": "r²SCAN+U", "program": "dft", "energy_above_hull_meV_per_atom": 135, "magnetic_order": "antiferromagnetic"}, "notes_on_the_results": {"notes": ["Part of Tl 6p lies far down, among the s bands, which pull its lower mark down to −15.1 eV, and can pull its centre too, which comes out at −5.31 eV, so neither is given as a value.", "Part of Ce 5d lies far down, among the s bands, which pull its lower mark down to −14.5 eV, and can pull its centre too, which comes out at −4.51 eV, so neither is given as a value.", "The remaining notes are on the crystal's structure and ground state.", "The crystal has moments on Cu, which has no U, and in our tests on such compounds the gap in r²SCAN+U was typically a third of HSE06's."]}, "run_times": {"this_property": ["r²SCAN+U single point with density of states (24 atoms, 45 k-points, 324-point k-mesh for the density of states, spin-polarised): 3.5 min on 16 vCPUs (Intel Xeon)."]}}